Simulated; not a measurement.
{"formula": "Sc4PCl6", "space_group": "Pbam", "property": "relaxed structure and formation energy", "method": {"name": "r²SCAN+rVV10", "program": "dft"}, "notes": ["A learned potential took the relaxation's first steps, and DFT finished it. No distortion of lower symmetry was looked for, except any that an order of spins or orbitals brings, so the crystal may be unstable against one.", "The hull is built from a list of measured and predicted phases of these elements, in the same method. Most of those were relaxed by a learned potential and then loosely by DFT, which in a few left the potential's cell as it was.", "In our tests the cohesive energies of 22 transition metals missed by 0.4 eV per atom on average, and a compound carries its elements' errors in proportion.", "The states at the Fermi level are averaged over about 0.1 eV.", "A label such as Sc1 counts that element's sites, in the structure's order.", "Our list of phases has no other structure of this formula, so none was compared."], "structure": {"cell": {"a": 11.833, "b": 12.471, "c": 3.658}, "sites": [["Sc", "4g", 0.1244, 0.1581, 0], ["Sc", "4h", 0.1167, 0.9173, 0.5], ["P", "2a", 0, 0, 0], ["Cl", "4g", 0.2474, 0.8305, 0], ["Cl", "4h", 0.0101, 0.2564, 0.5], ["Cl", "4h", 0.2438, 0.5828, 0.5]], "relaxed_in": "r²SCAN+rVV10", "before_relaxation": {"source": "a calculated one from the Alexandria database", "space_group": "Pbam", "cell": {"a": 12.096, "b": 12.605, "c": 3.687}, "sites": [["Sc", "4g", 0.1279, 0.1536, 0], ["Sc", "4h", 0.112, 0.9143, 0.5], ["P", "2a", 0, 0, 0], ["Cl", "4g", 0.2377, 0.8219, 0], ["Cl", "4h", 0.0186, 0.2543, 0.5], ["Cl", "4h", 0.2456, 0.5744, 0.5]]}}, "values": {"formation_energy_eV_per_atom": -2.25, "energy_above_hull_meV_per_atom": 0, "cohesive_energy_eV_per_atom": 4.82, "band_gap_eV": 0.0, "states_at_fermi_level_per_eV_per_atom": 0.24, "unenhanced_sommerfeld_coefficient_mJ_per_K2_per_mol_of_atoms": 0.55, "density_g_per_cm3": 2.61, "volume_Å3_per_atom": 24.54, "magnetic_order": "none", "dimensions_of_bonding": 3, "is_polar": false, "nearest_neighbours_Å": {"Sc–P": 2.46, "Sc–Cl": 2.58}, "neighbours": {"Sc1": "1 P at 2.46 Å and 5 Cl (4 at 2.58 and 1 at 2.63 Å) [ScPCl₅ octahedron, angles 85 to 94°]", "Sc2": "2 P at 2.51 Å and 4 Cl (2 at 2.63 and 2 at 2.64 Å) [ScP₂Cl₄ octahedron, angles 87 to 93°]", "P": "6 Sc (2 at 2.46 and 4 at 2.51 Å)", "Cl1": "3 Sc at 2.63 Å", "Cl2": "3 Sc (2 at 2.58 and 1 at 2.64 Å)", "Cl3": "3 Sc (2 at 2.58 and 1 at 2.64 Å)"}, "shortest_distances_of_other_pairs_Å": {"Sc–Sc": 3.45}, "lowest_mixture_of_other_formulas": [{"formula": "Sc7PCl12", "space_group": "R-3", "share_of_atoms": 0.727, "formation_energy_eV_per_atom": -2.283, "structure_is_by_analogy": true}, {"formula": "Sc2PCl2", "space_group": "P-3m1", "share_of_atoms": 0.273, "formation_energy_eV_per_atom": -2.158, "structure_is_from": "Alexandria"}], "energy_above_that_mixture_meV_per_atom": 0}, "notes_on_the_results": {"notes": ["Through its 1 P and 5 Cl, Sc1 shares edges with 6 Sc, and corners with 3 Sc (Sc–Cl/P–Sc 133 to 180°). Through its 2 P and 4 Cl, Sc2 shares edges with 7 Sc, and corners with 4 Sc (Sc–Cl/P–Sc 133 to 180°).", "The formation energy is relative to hcp Sc (ferromagnetic in r²SCAN+rVV10, unlike the real metal; the moments lower that metal by about 40 meV per Sc atom), black P (measured enthalpies usually start from red P or else from white P, which lies higher) and Cl₂ molecules.", "No lower state came from starting with parallel spins."], "on_the_method": {"known_error": "On compounds with a large volume per atom in our tests, it missed measured formation enthalpies by 0.06 eV per atom and volumes by 1.7% on average. Its competing phases and elements may have used any of our builds. Put on one zero, their energies agreed within 0.13 meV per atom in nine of ten, but about one magnetic run in fifty ended in another state."}}, "run_times": {"relaxation_and_ground_state": ["The learned potential PET-MAD, first guess at the structure, which DFT may not use (22 atoms): 12 s on 4 vCPUs (AMD EPYC).", "r²SCAN+rVV10 single point, 2 runs (22 atoms): 18 s (40 k-points, light settings) and 41 s (20 k-points, spin-polarised) on 4 vCPUs.", "r²SCAN+rVV10 single point, 3 runs (22 atoms): from 9 s (40 k-points, spin-polarised, light settings) to 45 s (162 k-points) on 16 vCPUs, summing to 63 s.", "r²SCAN+rVV10 relaxation (22 atoms, 90 k-points, 5 steps): 18 s on 16 vCPUs (AMD EPYC).", "r²SCAN+rVV10 single point with band energies (22 atoms, 96 k-points, bands at 87 k-points): 33 s on 16 vCPUs (AMD EPYC).", "Together these used 35 vCPU-minutes."]}}